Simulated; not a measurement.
{"formula": "Cs4RuO4", "space_group": "C2/m", "property": "effective masses", "method": {"name": "r²SCAN+rVV10 without spin–orbit coupling or phonons, as the bare bands' conductivity masses, averaged over each edge's carriers at 300 K", "program": "The DFT code and BoltzTraP2 26.3.1"}, "notes": ["A carrier's mass is the harmonic mean over directions.", "The distance to the next band is the least at one k-point, among the states within 0.1 eV of the edge.", "The masses are averaged over magnetic domains.", "The moments are held in their order, which a real crystal may have lost at 300 K. Another order, even of nearly the same energy, can halve or double a heavy mass.", "The remaining notes are on the crystal's structure and ground state.", "Without a U, the gap in r²SCAN+rVV10 of a compound with moments on an open d shell can be several times too narrow.", "r²SCAN+rVV10 can choose the wrong magnetic order, or give one to a crystal that really has none."], "caution": "Some of these results are doubtful; see the notes after them.", "structure": {"cell": {"a": 10.26, "b": 6.649, "c": 6.573, "beta": 107.57}, "sites": [["Cs", "4i", 0.1888, 0, 0.5883], ["Cs", "4i", 0.3819, 0, 0.1579], ["Ru", "2a", 0, 0, 0], ["O", "8j", 0.1022, 0.2012, 0.184]], "relaxed_in": "r²SCAN+rVV10", "starting_structure": "a calculated one, made by putting other elements into a structure from the Materials Project or the Crystallography Open Database and relaxing it with the learned potential PET-OMat"}, "values": {"electron_mass_mₑ": 13, "electron_masses_by_direction_mₑ": {"at 7° from a": 7.7, "along b": 13, "at 7° from the normal to the ab plane": 32}, "electron_density_of_states_mass_mₑ": 9.9, "effective_density_of_conduction_states_at_300_K_per_cm3": 7.8e+20, "distance_to_the_next_conduction_band_of_its_spin_eV": 0.64, "hole_mass_mₑ": 18, "hole_masses_by_direction_mₑ": {"at 6° from a": 11, "along b": 20, "at 6° from the normal to the ab plane": 42}, "hole_density_of_states_mass_mₑ": 12, "effective_density_of_valence_states_at_300_K_per_cm3": 1e+21, "distance_to_the_next_valence_band_of_its_spin_eV": 0.01}, "ground_state": {"method": "r²SCAN+rVV10", "program": "dft", "energy_above_hull_meV_per_atom": 0, "magnetic_order": "antiferromagnetic", "kind_of_order_is_decided_in_this_method": false}, "notes_on_the_results": {"notes": ["The gap of these bands, 0.71 eV, is well under HSE06's, 2.01, so their edges may be other states than the real ones, or have other shapes.", "The magnetic cell is twice as large as the crystal's primitive cell. That folds the bands, so the next band can be the same one, brought from another wavevector.", "The remaining notes are on the crystal's structure and ground state.", "The magnetic order is undecided, since the lowest states are too close to rank with confidence.", "The gap depends on the order: in r²SCAN+rVV10 and on the same k-points, another state, with a net moment of 2.0 μB per formula unit, has a gap that is 0.12 eV narrower.", "The ground state leaves out spin–orbit coupling, which is strong on Ru, and can change or remove the moments, and with them the order and any gap."], "on_the_method": {"known_error": "We have no test on magnets or on bands as narrow as its electrons' and holes', whose masses depend strongly on the functional, and whose real carriers often hop as small polarons."}}, "run_times": {"this_property": ["r²SCAN+rVV10 single point with band energies, 5 runs (18 atoms, 90 k-points, spin-polarised): from 13 s (bands at 1 k-point) to 96 s (bands at 320 k-points) on 16 vCPUs (AMD EPYC), summing to 4.1 min.", "BoltzTraP2, band interpolation and Boltzmann transport (18 atoms, 6 bands, 272 irreducible k-points): 3 s on 4 vCPUs (AMD EPYC).", "Together these used 65 vCPU-minutes."]}}